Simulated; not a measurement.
{"formula": "CdTe", "space_group": "P6_422", "property": "point defect", "of": {"defect": "Y on Cd's site"}, "method": {"name": "DD-RSH-CAM supercell at one k-point, with the atoms held where r²SCAN+rVV10 left them after a search in PBEsol, and corrected for its size", "program": "VASP 6.6.1, with our DFT code for the band gap and the permittivities, and pydefect 0.10.1 for the correction", "known_error": "Seventeen donors' levels were 0.19 eV from measured ones on average, but the six deeper than 0.1 eV were 0.4 off and the worst 1.7."}, "notes": ["Charges from +1 to −1 were calculated, in a supercell of 54 atoms whose images lie 13.0 Å apart. There, at one mean-value k-point, away from Γ, VASP relaxed 13 defect structures with PBEsol, and then, with r²SCAN+rVV10, the best at each charge that the defect held. A relaxation stops, often at its first step in the second functional, once it is predicted to gain under 4 meV more in the first or 8 meV in the second, and that gain is counted. One that runs out of steps may have up to 50 meV left. The size correction (after Kumagai and Oba) uses a static permittivity of 17.2 to 17.9 by axis.", "Only the nearest neighbours are listed, so longer bonds may be left out.", "A shallow level's depth isn't the hybrid's own, since the model takes its mass and permittivity from the study in r²SCAN.", "The remaining notes are on the crystal's structure and ground state.", "A real form can lie above another if it is made at high pressure or temperature. DFT can also misrank two forms, as r²SCAN puts rutile above anatase, and hcp Co above bcc.", "Without spin–orbit coupling, a narrow gap in r²SCAN+rVV10 of a compound of Sb, Te, Hg or Tl can be too wide as well as too narrow."], "caution": "Some of these results are doubtful; see the notes after them.", "values": {"host_band_gap_eV": 1.13, "stable_charges": [1, 0], "transition_levels": [{"charges": "+1/0", "above_valence_band_eV": 1.13, "below_conduction_band_eV": 0.0, "kind": "shallow donor"}]}, "structure": {"cell": {"a": 4.526, "c": 10.426}, "sites": [["Cd", "3c", 0.5, 0, 0], ["Te", "3d", 0.5, 0, 0.5]], "relaxed_in": "r²SCAN+rVV10", "starting_structure": "a calculated one from the Materials Project"}, "ground_state": {"method": "r²SCAN+rVV10", "program": "our DFT code", "energy_above_hull_meV_per_atom": 72, "magnetic_order": "none"}, "notes_on_the_results": {"notes": ["VASP then ran DD-RSH-CAM on two of the defect's structures and on the perfect cell, with the atoms held. Those are the states that were stable in r²SCAN or might become so, and the hybrid hasn't tested any other charge. The valence-band top is the perfect cell's highest level, moved by r²SCAN's step from its k-point to the true top, and the gap of 1.1 eV is DD-RSH-CAM's by our DFT code. These values leave out spin–orbit coupling, which narrows the ground state's gap by 0.09 eV. DD-RSH-CAM's share of exact exchange falls from 100% at short range to 10% at long range, which is the inverse of the crystal's electronic permittivity, and is half way between at 0.4 Å.", "As the Fermi level rises through the gap, the defect's charge goes from +1 to 0. (+1/0) is shallow: no deeper state of its electron was found, and a hydrogen-like model with a calculated band mass of 0.089 free-electron masses binds it by under 0.01 eV. No negative state was found to be stable in the gap.", "Counting from the valence-band top, the study from r²SCAN+rVV10's energies, in HSE06's gap of 0.9 eV, has (+1/0) shallow, under 0.01 eV from the conduction-band bottom by a hydrogen-like model.", "At a charge of +1, it has 6 Te at 2.98 to 3.25 Å, where Cd had 4 Te at 2.85 Å, and lies 1.1 Å off the site.", "At a charge of −1 the extra electrons spread widely from each of the search's usual starting structures that settled in PBEsol, whose conduction band lies too low. So four distorted starting structures were relaxed again at a k-point where that band lies 0.36 eV higher. The lowest structure that kept those electrons localised wasn't the best at that charge back at the usual k-point. A DX centre isn't ruled out.", "The remaining notes are on the crystal's structure and ground state.", "The crystal's relaxation began in space group P3_121 with 6 atoms in the primitive cell, and ended within 0.03 Å of the higher symmetry of space group P6_422.", "The crystal lies 72 meV per atom above another structure of this formula, a measured one (COD 9008840) in space group F-43m."]}, "run_times": {"this_property": ["Our DFT code, r²SCAN DFPT permittivity and Born charges with their ground state (6 atoms, 243 k-points, further k-points of its own for the field's response): 38 s on 16 vCPUs (AMD EPYC).", "Our DFT code, RPA@r²SCAN dielectric matrix at one q-point with its ground state (6 atoms, 4 k-points, 771 empty bands, 150 eV screening cutoff): 14 s on 16 vCPUs (AMD EPYC).", "Our DFT code, DD-RSH-CAM single point (6 atoms, 72 k-points): 30 s on 16 vCPUs (AMD EPYC).", "Our DFT code, DD-RSH-CAM's screened stand-in single point with band energies (6 atoms, 72 k-points, bands at 1 k-point): 47 s on 16 vCPUs (AMD EPYC).", "Our DFT code, r²SCAN single point, 2 runs (6 atoms): 9 s (75 k-points) and 12 s (243 k-points) on 4 vCPUs (AMD EPYC).", "Our DFT code, r²SCAN single point with band energies, 2 runs (6 atoms, 144 k-points): 11 s (bands at 6 k-points) and 19 s (bands at 70 k-points) on 4 vCPUs (AMD EPYC).", "Our DFT code, HSE06 single point with band energies (6 atoms, 72 k-points, bands at 1 k-point): 45 s on 16 vCPUs (AMD EPYC).", "Our DFT code, r²SCAN single point with band energies (6 atoms, 144 k-points, bands at 4 k-points): 11 s on 4 vCPUs (AMD EPYC).", "Our DFT code, r²SCAN DFPT Γ-point phonons, permittivity and Born charges with their ground state (6 atoms, 144 k-points, further k-points of its own for the field's response): 56 s on 16 vCPUs (AMD EPYC).", "pydefect, finite-size charge corrections, 13 runs: 2 to 3 s each on 4 vCPUs (AMD EPYC), summing to 35 s.", "Its runs, timed or not, include those on the perfect crystal, and the semilocal search for the defect's structures."]}}